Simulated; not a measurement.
{"formula": "NH4V3O7", "space_group": "P-1", "property": "dielectric response", "method": {"name": "r²SCAN+U+rVV10 (U = 1 eV on V) finite displacements for the vibrations and the Born charges, by forces and Berry phases, and HSE06 perturbation theory for the electronic permittivity, at 0 K, in its magnetic order", "program": "dft", "known_error": "In our tests of this method on magnetic insulators in which HSE06 gave a value, most of them with a U, the electronic permittivity was typically 5% from the measured one (12 crystals, whose mean errors reached 10%), and the static one typically 7% (15, many measured at room temperature, whose mean errors reached 21%), but no tested crystal was molecular or hydrogen-bonded or was made of layers or chains."}, "notes": ["Perturbation theory here doesn't take r²SCAN with spin, so the electronic permittivity is HSE06's, on the same structure.", "Harmonic stretches of bonds to H lie several per cent above the real ones.", "Any group that turns in the real crystal, and would add to the static permittivity, is held here in one orientation.", "The indices and the reflectance, at normal incidence, hold well below the gap and above the vibrations, and the polarisability is by Clausius and Mossotti's relation. A single permittivity is a mean over directions, and the single index and the reflectance follow from the mean electronic permittivity. The principal indices are listed lowest first, and the birefringence is their spread.", "Tensors have x along a and y in the plane of a and b, and a Born tensor is that of the atom at its site's listed position, with a row for each direction of the field. An element's sites are numbered in the structure's order.", "The listed frequencies are harmonic, at Γ and transverse, with each degenerate set given once. Stability away from Γ wasn't calculated.", "The remaining notes are on the crystal's structure and ground state.", "r²SCAN+U+rVV10 can choose the wrong magnetic order, or give one to a crystal that really has none.", "A U can give moments to a compound with one d electron that really has none, as it does the metal SrVO₃, and VO₂, whose ions really pair."], "caution": "Some of these results are doubtful; see the notes after them.", "structure": {"cell": {"a": 3.712, "b": 8.264, "c": 9.9, "alpha": 92.7, "beta": 100.34, "gamma": 102.78}, "sites": [["N", "2i", 0.0761, 0.2634, 0.4176], ["H", "2i", 0.0539, 0.6496, 0.628], ["H", "2i", 0.1103, 0.8139, 0.5341], ["H", "2i", 0.1713, 0.1978, 0.3461], ["H", "2i", 0.2961, 0.3229, 0.4937], ["V", "2i", 0.286, 0.8486, 0.2305], ["V", "2i", 0.3446, 0.139, 0.0541], ["V", "2i", 0.3875, 0.4388, 0.8283], ["O", "2i", 0.1342, 0.6143, 0.1581], ["O", "2i", 0.1969, 0.8955, 0.9954], ["O", "2i", 0.2599, 0.1862, 0.8289], ["O", "2i", 0.3348, 0.4889, 0.671], ["O", "2i", 0.3703, 0.8481, 0.3961], ["O", "2i", 0.3958, 0.0967, 0.2208], ["O", "2i", 0.4715, 0.3709, 0.0724]], "relaxed_in": "r²SCAN+U+rVV10 (U = 1 eV on V)", "starting_structure": "a calculated one from the Materials Project"}, "values": {"static_permittivity": 12.0, "electronic_permittivity": 4.38, "ionic_permittivity": 7.62, "refractive_index": 2.09, "principal_refractive_indices": [1.93, 2.083, 2.252], "birefringence": 0.322, "reflectance_below_the_gap": 0.125, "electronic_polarisability_Å3_per_formula_unit": 18.3, "static_permittivity_tensor": [[15.4, -0.6, -0.73], [-0.6, 11.0, -0.1], [-0.73, -0.1, 9.62]], "electronic_permittivity_tensor": [[4.34, -0.03, -0.03], [-0.03, 5.04, 0.19], [-0.03, 0.19, 3.75]], "born_charges_e": [{"site": "N", "mean": -0.76, "tensor": [[-0.64, 0.08, 0.13], [0.07, -0.46, -0.02], [0.24, 0.26, -1.18]]}, {"site": "H1", "mean": 0.48, "tensor": [[0.51, -0.25, 0.14], [-0.17, 0.44, -0.08], [0.36, -0.49, 0.48]]}, {"site": "H2", "mean": 0.69, "tensor": [[0.54, 0.19, -0.24], [0.14, 0.38, -0.07], [-0.57, -0.27, 1.15]]}, {"site": "H3", "mean": 0.54, "tensor": [[0.54, -0.16, -0.27], [-0.11, 0.34, 0.11], [-0.41, 0.34, 0.74]]}, {"site": "H4", "mean": 0.56, "tensor": [[0.34, -0.02, 0.05], [-0.04, 0.38, 0.18], [0.09, 0.02, 0.95]]}, {"site": "V1", "mean": 3.66, "tensor": [[3.69, -0.03, -0.04], [-0.01, 3.67, 0.27], [0.05, 0.11, 3.61]]}, {"site": "V2", "mean": 3.58, "tensor": [[4.65, 0.02, -0.13], [0.05, 3.18, -1.64], [-0.06, -0.13, 2.9]]}, {"site": "V3", "mean": 4.29, "tensor": [[6.19, -0.05, 0.13], [-0.17, 3.46, -0.27], [0.01, -0.37, 3.22]]}, {"site": "O1", "mean": -2.66, "tensor": [[-4.81, 0.04, -0.01], [0.08, -2.59, -0.38], [-0.01, -0.29, -0.56]]}, {"site": "O2", "mean": -2.43, "tensor": [[-3.91, 0.01, 0.03], [-0.01, -2.17, 0], [0.04, -0.43, -1.21]]}, {"site": "O3", "mean": -2.36, "tensor": [[-3.47, -0.01, 0.01], [0.03, -2.51, 0.36], [0, 0.11, -1.1]]}, {"site": "O4", "mean": -1.46, "tensor": [[-1.03, 0.13, -0.14], [0.12, -0.71, -0.11], [-0.1, 0.84, -2.64]]}, {"site": "O5", "mean": -1.71, "tensor": [[-0.95, 0, 0.14], [-0.02, -0.86, 0.09], [0.17, 0.24, -3.32]]}, {"site": "O6", "mean": -1.6, "tensor": [[-1.0, 0.05, 0.21], [-0.02, -1.83, 1.37], [0.2, 0.02, -1.97]]}, {"site": "O7", "mean": -0.81, "tensor": [[-0.65, 0, -0.01], [0.05, -0.72, 0.19], [0, 0.03, -1.06]]}], "infrared_active_frequencies_cm-1": [110, 136, 142, 153, 176, 187, 191, 204, 231, 245, 262, 272, 280, 283, 303, 315, 328, 340, 373, 392, 416, 430, 466, 493, 499, 542, 552, 561, 671, 689, 817, 934, 974, 1414, 1448, 1469, 1700, 1750, 3210, 3265, 3290, 3450], "permittivity_that_each_adds": [0.33, 0.21, 0.41, 0.05, 0.12, 0.44, 0.28, 0.38, 0.41, 0.32, 0.09, 0.17, 0.28, 0.09, 0.06, 0.07, 0.45, 0.3, 0.28, 0.08, 0.17, 0.1, 0.01, 0.03, 1.6, 0.32, 0.12, 0.05, 0.0, 0.0, 0.12, 0.07, 0.13, 0.01, 0.01, 0.03, 0.01, 0.0, 0.01, 0.02, 0.01, 0.01], "other_optical_frequencies_cm-1": [103, 106, 117, 132, 144, 158, 174, 194, 211, 215, 241, 256, 260, 266, 269, 290, 304, 311, 325, 341, 342, 374, 412, 428, 443, 470, 480, 501, 525, 561, 625, 682, 686, 812, 952, 1026, 1419, 1455, 1467, 1705, 1749, 3211, 3264, 3291, 3446], "highest_polar_longitudinal_frequency_cm-1": 3463}, "ground_state": {"method": "r²SCAN+U+rVV10", "program": "dft", "energy_above_hull_meV_per_atom": 40, "magnetic_order": "ferromagnetic", "kind_of_order_is_decided_in_this_method": false}, "notes_on_the_results": {"notes": ["For one entry of the Born tensor of the site O7, r²SCAN+U+rVV10 gives −0.72 e and HSE06 gives −2.87 e. So large a difference is rare in our runs, and either calculation's Born charges may be far off, as may any figure that rests on them.", "Light that passes straight through the layers has indices of 2.083 and 2.244, which differ by 0.160.", "For a field straight across the layers the static permittivity is 9.62. Of the 7.62 that the ions add to the mean permittivity, 1.60 comes from the vibration at 499 cm⁻¹ (kinetic energy 82% O and 18% V). The lowest vibration that adds 0.1 or more is at 110 cm⁻¹ (34% O, 32% V and 24% N), and adds 0.33. The polar vibrations' mean frequency, weighted by what each adds and taken over inverse squares, is 236 cm⁻¹.", "The lowest optical vibration's kinetic energy is 60% V and 32% O, and the highest one's 93% H.", "Where the gap without exact exchange is narrow or closed, as it is here, HSE06's electronic permittivity can be far off.", "The structure's symmetry forbids piezoelectricity.", "For comparison, the crystal was relaxed again and calculated wholly in PBEsol, with a U of 2.4 eV on V, without dispersion forces. Its volume there is 1.0% larger. Its gap on the k-mesh is then 0.95 eV. That gives a mean electronic permittivity of 5.72 and a static one of 14.1, with the lowest vibration at 95 cm⁻¹. That relaxation, and any run in PBEsol with phonons or Berry phases, count in this record's times, but not in its values.", "The remaining notes are on the crystal's structure and ground state.", "The crystal's relaxation began in space group C2/m with 30 atoms in the primitive cell, and didn't keep that symmetry.", "The magnetic order is undecided, since an order that lay near or below parallel spins in rougher runs has no final run on this structure."]}, "run_times": {"this_property": ["r²SCAN+U+rVV10 finite-difference Γ-point phonons with their ground state (30 atoms, 96 k-points, spin-polarised): 63 min on 16 vCPUs (Intel Xeon).", "r²SCAN+U+rVV10 single point with Berry-phase polarisation, 91 runs (30 atoms, 200 k-points, spin-polarised): 42 s to 3.7 min each on 16 vCPUs, summing to 2.5 h.", "HSE06 single point (30 atoms, 36 k-points, spin-polarised): 13 min on 16 vCPUs (Intel Xeon).", "HSE06 DFPT permittivity and Born charges with their ground state (30 atoms, 36 k-points, further k-points of its own for the field's response, spin-polarised): 17 min on 32 vCPUs (Intel Xeon).", "PBEsol+U single point, 4 runs (spin-polarised): from 11 s (60 atoms, 18 k-points) to 57 s (60 atoms, 96 k-points) on 16 vCPUs, summing to 2.0 min.", "PBEsol+U search for the lowest filling of the orbitals (60 atoms, 6 k-points, spin-polarised, light settings): 2.1 min on 4 vCPUs (AMD EPYC).", "PBEsol+U relaxation, 2 runs (60 atoms, spin-polarised): 58 s (75 k-points, 2 steps) and 4.3 min (40 k-points, 10 steps) on 16 vCPUs (Intel Xeon).", "PBEsol+U single point with band energies, 2 runs (30 atoms, 144 k-points, spin-polarised): 52 s (bands at 247 k-points) and 70 s (bands at 120 k-points) on 16 vCPUs (Intel Xeon).", "PBEsol+U DFPT Γ-point phonons, permittivity and Born charges with their ground state (30 atoms, 84 k-points, further k-points of its own for the field's response, spin-polarised): 6.7 min on 16 vCPUs (Intel Xeon).", "Together these used 73 vCPU-hours."]}}